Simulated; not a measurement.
{"formula": "CaZr4(PO4)6", "space_group": "R-3", "property": "Seebeck coefficient against doping and temperature", "of": {"carriers": "holes"}, "method": {"name": "Boltzmann equation at a constant relaxation time, on HSE06's bands with spin–orbit coupling, as our own script fitted them to its levels and r²SCAN's", "program": "The DFT code and BoltzTraP2 26.3.1", "known_error": "In our only tests with gaps over 1 eV in r²SCAN, on three oxides and TiCoSb, whose gaps reach 2.2 eV, it fell short of all 14 measured coefficients, typically by a third."}, "notes": ["BoltzTraP2 interpolated the bands from 37 k-points that symmetry leaves distinct, and misses further points near the edges by about 3 meV.", "Each mass is that of one parabolic band with as many holes and the same conductivity or Seebeck coefficient.", "The values without an axis are for grains of all orientations side by side.", "While one sign of carrier conducts, the coefficient depends on how the relaxation time changes with energy, and not on its length. The second set of values has scattering in proportion to the density of states, which in doped crystals missed measurements by more, nearly always falling short, and sometimes had the wrong sign.", "Doping only moves the Fermi level in the static crystal's bands, which is crude at 10²¹ per cm³. Phonon drag and polarons are left out, and whether the crystal can be so doped or so heated isn't calculated.", "The remaining notes are on the crystal's structure and ground state.", "The gap in r²SCAN is typically 20 to 30% too narrow, by our tests."], "caution": "Some of these results are doubtful; see the notes after them.", "values": {"net_doping_per_cm3": [1e+18, 1e+19, 1e+20, 1e+21], "seebeck_coefficient_microvolt_per_K": {"300 K": [668, 469, 273, 99], "600 K": [764, 566, 368, 177], "900 K": [810, 612, 414, 218]}, "seebeck_coefficient_with_scattering_by_density_of_states_microvolt_per_K": {"300 K": [617, 418, 222, 30], "600 K": [715, 517, 319, 125], "900 K": [769, 571, 372, 178]}, "seebeck_coefficient_by_axis_microvolt_per_K": {"a": {"300 K": [660, 462, 266, 85], "600 K": [754, 556, 358, 166], "900 K": [802, 604, 406, 210]}, "c": {"300 K": [807, 609, 414, 226], "600 K": [840, 642, 443, 241], "900 K": [855, 657, 458, 257]}}, "conductivity_over_relaxation_time_1e18_per_ohm_m_s": {"300 K": [0.0042, 0.041, 0.39, 2.3], "600 K": [0.0016, 0.016, 0.16, 1.3], "900 K": [0.001, 0.01, 0.099, 0.88]}, "conductivity_over_relaxation_time_by_axis_1e18_per_ohm_m_s": {"a": {"300 K": [0.0059, 0.059, 0.55, 3.2], "600 K": [0.0021, 0.021, 0.2, 1.6], "900 K": [0.0013, 0.013, 0.12, 1.1]}, "c": {"300 K": [0.00061, 0.0061, 0.062, 0.67], "600 K": [0.00057, 0.0057, 0.057, 0.56], "900 K": [0.00047, 0.0047, 0.047, 0.46]}}, "fermi_level_below_the_valence_band_top_eV": {"300 K": [-0.15, -0.09, -0.03, 0.04], "600 K": [-0.38, -0.26, -0.14, -0.01], "900 K": [-0.62, -0.44, -0.26, -0.08]}, "conductivity_mass_in_electron_masses": {"300 K": [6.8, 6.8, 7.2, 12], "600 K": [18, 18, 18, 22], "900 K": [28, 28, 28, 32]}, "seebeck_mass_in_electron_masses": {"300 K": [3.9, 3.8, 3.8, 3.5], "600 K": [4.1, 4.1, 4.1, 3.9], "900 K": [3.9, 3.9, 3.9, 3.7]}, "highest_power_factor_over_relaxation_time_1e10_W_per_m_K2_s": {"300 K": 3.5, "600 K": 4.0, "900 K": 4.2}, "doping_at_that_power_factor_per_cm3": {"300 K": 3e+20, "600 K": 8e+20, "900 K": 1e+21}, "seebeck_coefficient_at_that_power_factor_microvolt_per_K": {"300 K": 189, "600 K": 195, "900 K": 218}, "gap_of_these_bands_eV": 6.2}, "structure": {"cell": {"a": 8.857, "c": 22.641}, "sites": [["Ca", "3a", 0, 0, 0], ["Zr", "6c", 0, 0, 0.1485], ["Zr", "6c", 0, 0, 0.3613], ["P", "18f", 0.0109, 0.293, 0.7469], ["O", "18f", 0.0086, 0.1964, 0.8036], ["O", "18f", 0.0131, 0.8302, 0.917], ["O", "18f", 0.0406, 0.2132, 0.4096], ["O", "18f", 0.042, 0.2088, 0.6932]], "relaxed_in": "r²SCAN", "starting_structure": "a calculated one from the Materials Project"}, "ground_state": {"method": "r²SCAN", "program": "dft", "energy_above_hull_meV_per_atom": 0, "magnetic_order": "none"}, "notes_on_the_results": {"notes": ["The holes are so heavy that they may hop rather than move in bands, which the calculation assumes.", "The bands are r²SCAN's, corrected by a fit to HSE06's own levels at 26 k-points. Near the edges the fit misses a point that is left out of it by about 2 meV, on average.", "The bands have a gap of 6.20 eV, against a gap of 4.98 eV in r²SCAN with spin–orbit coupling.", "Within 0.3 eV of their top, the valence bands have maxima at Γ (one valley), at a point near k = (0.25, −0.13, 0.03) (one valley, 0.09 eV lower), at Γ (one valley, 0.11 eV lower), at a point near k = (0, 0, 0.65) (2 valleys, 0.22 eV lower) and further off at other points. Here k is in the reciprocal axes of the conventional cell. Valleys with a barrier of under 15 meV between them count as one.", "The highest power factor is sought among the dopings of 10¹⁷ to 10²¹ per cm³ that give the coefficient the carriers' own sign, and leave the Fermi level within 0.5 eV of the gap. At 900 K it is still rising at one of those limits."]}, "run_times": {"this_property": ["r²SCAN+SOC single point with band energies, 4 runs (35 atoms, 25 k-points): from 17 s (bands at 4 k-points) to 66 s (bands at 34 k-points) on 16 vCPUs (AMD EPYC), summing to 2.4 min.", "Gaussian-process model of a hybrid's correction to the bands, 3 runs: 1 s each on 4 vCPUs (AMD EPYC), summing to 3 s.", "HSE06+SOC single point with band energies, 4 runs (35 atoms, 2×2×2 k-mesh, light settings): from 89 s (bands at 4 k-points) to 2.1 min (bands at 6 k-points) on 32 vCPUs (AMD EPYC), summing to 7.5 min.", "BoltzTraP2, band interpolation and Boltzmann transport (35 atoms, 28 bands, 37 irreducible k-points): 6 s on 4 vCPUs (AMD EPYC).", "BoltzTraP2, band interpolation and search for valleys (35 atoms, 28 bands, 37 irreducible k-points): 2 s on 4 vCPUs (AMD EPYC).", "Together these used 4.7 vCPU-hours."]}}